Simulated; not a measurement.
{"formula": "HfWB2", "space_group": "Amm2", "property": "optical response and colour of a metal", "method": {"name": "r²SCAN", "program": "dft", "known_error": "In our tests on 21 metals, its reflectance near 633 nm missed the measured one by 4 percentage points in the median, but by 19 to 28 in copper, TiN and AuAl₂, and in an earlier test by 38 in VN."}, "notes": ["The spectrum is that of independent particles, without local fields or spin–orbit coupling. The free electrons' damping isn't calculated, but taken as 0.1 eV. The transitions between bands are smeared by 0.1 eV, and their lifetimes, which would smooth peaks and dips, are left out.", "A reflectance is a flat surface's at normal incidence, and the colour is that of its mirror reflection in daylight. They and ε are means over polarisations. The film is free-standing and has that mean ε, and the sunlight is AM1.5G. The sphere is far smaller than the wavelength, and a value for a range is a mean over photon energy.", "The lowest plasmon is taken as the first energy at which ε₁ rises through zero with an ε₂ under 2, or under 5 if that zero is sharp. The strongest peak of energy loss can lie far higher. Over 8 eV ε₁ often grazes zero, so the plasmon can be many eV wide, and another zero could have counted. Its energy hasn't been tested against measurement."], "structure": {"cell": {"a": 3.157, "b": 3.267, "c": 8.822}, "sites": [["Hf", "2a", 0, 0, 0], ["W", "2b", 0.5, 0, 0.2896], ["B", "2a", 0, 0, 0.7098], ["B", "2b", 0.5, 0, 0.5987]], "relaxed_in": "r²SCAN", "starting_structure": "a calculated one from the Alexandria database"}, "values": {"unscreened_plasma_energy_of_free_electrons_eV": 3.37, "least_unscreened_plasma_energy_over_polarisations_eV": 2.82, "polarisation_of_plasmon_and_onset": "along a", "lowest_plasmon_eV": 22.84, "interband_onset_eV": null, "reflectance_percent": {"450 nm": 46, "550 nm": 54, "633 nm": 58, "650 nm": 59}, "permittivity_at_633_nm": {"ε1": 0.7, "ε2": 24}, "interband_ε2": {"0.5 eV": 35, "0.75 eV": 41, "1 eV": 42, "1.25 eV": 37, "1.5 eV": 32, "2 eV": 23, "3 eV": 13, "5 eV": 14}, "colour_CIELAB": {"L*": 79, "a*": 0, "b*": 8, "C*": 8}, "sunlight_absorbed_by_an_opaque_piece_percent": 44, "daylight_through_a_10_nm_film_percent": 22, "width_of_hyperbolic_range_eV": 0.0, "absorption_of_a_small_sphere_in_water_um2_per_um3": {"400 to 700 nm": 15, "700 to 1350 nm": 3.4}, "mean_interband_ε2_from_800_to_2500_nm": 39}, "ground_state": {"method": "r²SCAN", "program": "dft", "energy_above_hull_meV_per_atom": 99, "magnetic_order": "none"}, "notes_on_the_results": {"notes": ["The free electrons' plasma energy is 3.37 eV (3.7 along a, 2.8 along b and 3.5 along c). The plasmon is given for light polarised along a, where the crystal conducts best. That polarisation's ε₁ first rises through zero at 0.37 eV, but with an ε₂ of 47 that is too damped to count as a plasmon. The lowest zero that is sharp, or has little loss, is the plasmon at 22.84 eV.", "Up to 8 eV, the mean ε₂ of the transitions between bands has a local peak of 43 at 0.9 eV. For light polarised along a, the ε₂ of the transitions between bands is already over 1 at 0.3 eV, the lowest energy that is looked at, so no onset is given. A clear window, in which it stays under 1 just above the plasmon, is looked for only where the plasmon lies under 5 eV.", "At 633 nm, by axis, ε is −9.6 + 20i along a, 7.0 + 24i along b and 4.7 + 29i along c. Depending on the polarisation, it reflects 64% along a, 53% along b and 57% along c, a contrast of 11 points.", "The absorption of a small sphere of it in water has no strong, clear peak between 0.5 and 5 eV, but rises to 30 μm² per μm³ by 5 eV. The sphere's plasmon needs ε₁ near −3.5 and a small ε₂.", "From 1.07 eV to 2.86 eV, ε₁ is negative for one polarisation and positive for another, and that is the widest of several such stretches. But to count as hyperbolic it has to be larger in size than ε₂ in both, and no such range is 0.05 eV wide. Within that stretch it comes nearest at 1.70 eV, where ε is −10 + 28i along a, 10 + 29i along b and 11 + 32i along c."]}, "run_times": {"this_property": ["r²SCAN single point with independent-particle optics (4 atoms, 1,350 k-points, 675-point k-mesh for the optics, 50 bands, k·p interpolation between the k-points): 70 s on 4 vCPUs (Intel Xeon)."]}}